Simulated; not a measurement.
{"formula": "ErTmW2N6", "space_group": "C2/c", "property": "band gap", "method": {"name": "HSE06, without phonons or spin–orbit coupling, but for the values that name the coupling", "program": "our DFT code", "known_error": "In our tests on six semiconductors with 4f electrons in the core, HSE06's gap was narrower than the measured one, mostly an edge of absorption, by 0.35 eV on average and by up to 0.6."}, "notes": ["HSE06's band edges were sought on its k-mesh, at points where the ground state's bands lie at or near their edges, and where its own levels pointed to a narrower gap. So a place that symmetry doesn't fix is usually taken from those bands, and is only rough.", "Real 4f levels can lie within the gap, and absorb light below it.", "Coordinates of k are in the reciprocal axes of the conventional cell.", "The remaining notes are on the crystal's structure and ground state.", "Er and Tm are calculated as trivalent, with their 4f electrons held in the core, so those moments and levels are left out. Their PAW files are pslibrary's, regenerated with an added f projector that was set by agreement with VASP.", "Tm's empty 4f level may really lie below the conduction band, and narrow the gap.", "The ground state's values with spin–orbit coupling are our DFT code's without it, plus the changes that VASP finds in r²SCAN, since our DFT code can't add it with our PAW files that hold 4f electrons in the core."], "structure": {"cell": {"a": 10.991, "b": 9.379, "c": 6.184, "beta": 111.72}, "sites": [["Er", "4e", 0, 0.2102, 0.25], ["Tm", "4e", 0, 0.5882, 0.25], ["W", "8f", 0.2094, 0.0913, 0.7302], ["N", "8f", 0.1096, 0.3911, 0.152], ["N", "8f", 0.1326, 0.2611, 0.6594], ["N", "8f", 0.1418, 0.0074, 0.4343]], "relaxed_in": "r²SCAN", "starting_structure": "a calculated one from the Alexandria database"}, "values": {"band_gap_eV": 3.3, "gap_type": "indirect", "valence_top_at": "near k = (0, 0.12, 0)", "conduction_bottom_at": "near k = (0, 0.63, 0)", "least_direct_gap_eV": 3.46, "least_direct_gap_at": "near k = (0, 0.4, 0)", "band_gap_with_spin_orbit_eV": 3.27, "least_direct_gap_with_spin_orbit_eV": 3.42}, "ground_state": {"method": "r²SCAN", "program": "our DFT code", "energy_above_hull_meV_per_atom": 0, "band_gap_eV": 2.64, "band_gap_with_spin_orbit_eV": 2.61, "magnetic_order_without_4f_moments": "none"}, "notes_on_the_results": {"notes": ["The gap with spin–orbit coupling is HSE06's, less the 0.03 eV that the coupling takes from the gap in VASP's r²SCAN on this structure. That is only an estimate. The least direct gap with it is estimated in the same way. The coupling can't be added in our DFT code, since our PAW files with 4f electrons in the core are only scalar-relativistic."]}, "run_times": {"this_property": ["Our DFT code, HSE06 single point with band energies (20 atoms, 36 k-points, bands at 10 k-points): 11 min on 16 vCPUs (Intel Xeon)."]}}